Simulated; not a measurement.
{"formula": "C8H10Br2", "space_group": "C2/c", "property": "Bader charges", "method": {"name": "r²SCAN+rVV10, with Bader's analysis of the density", "program": "our DFT code", "known_error": "In our tests on over 100 crystals, our DFT code's and VASP's mean charges of an element differed by 0.01 e in the median, and by about 0.3 e at most, in perchlorates, where our DFT code's match a calculation with all the electrons."}, "notes": ["Sites are numbered by element in the order of the structure's list, and are given only where an element's atoms differ by 0.05 e or more.", "A Bader charge is not an oxidation state: in a salt it's usually smaller, and in an alloy it also counts how the atoms share the space.", "Our own script averages the atoms' charges, and gives any maximum of the density on a bond between two like atoms of a non-metal or metalloid to those atoms.", "The remaining notes are on the crystal's structure and ground state.", "In a crystal of molecules, the gap in r²SCAN+rVV10 was typically 35 to 45% narrower than by G₀W₀ in our tests."], "structure": {"cell": {"a": 18.953, "b": 4.45, "c": 12.463, "beta": 128.63}, "sites": [["C", "8f", 0.0093, 0.1944, 0.1233], ["C", "8f", 0.0661, -0.0004, 0.9061], ["C", "8f", 0.088, 0.2562, 0.2444], ["C", "8f", 0.1289, 0.163, 0.3873], ["H", "8f", 0.0041, 0.2942, 0.4671], ["H", "8f", 0.0413, 0.2086, 0.8479], ["H", "8f", 0.1078, 0.0641, 1.0144], ["H", "8f", 0.1566, 0.3626, 0.4534], ["H", "8f", 0.1872, 0.0188, 0.4257], ["Br", "8f", 0.1713, 0.5057, 0.2428]], "relaxed_in": "r²SCAN+rVV10", "starting_structure": "a measured one from the Crystallography Open Database"}, "values": {"mean_charges_e": {"C": -0.01, "H": 0.04, "Br": -0.14}, "charges_of_unlike_sites_e": {"C1": 0.04, "C2": 0.03, "C3": -0.18, "C4": 0.05}, "mean_basin_volumes_Å3": {"C": 9.2, "H": 6.2, "Br": 34.8}}, "ground_state": {"method": "r²SCAN+rVV10", "program": "our DFT code", "energy_above_hull_meV_per_atom": 158, "magnetic_order": "none"}, "notes_on_the_results": {"notes": ["The remaining notes are on the crystal's structure and ground state.", "Its volume ends 8% smaller than in the measured structure from which it began. The calculation leaves out thermal and zero-point expansion."]}, "run_times": {"this_property": ["Our DFT code, r²SCAN+rVV10 single point with Bader charges (40 atoms, 96 k-points): 14 s on 16 vCPUs (AMD EPYC)."]}}